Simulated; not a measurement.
{"formula": "LaMgPdCu", "space_group": "R3m", "property": "Bader charges", "method": {"name": "r²SCAN, with Bader's analysis of the density", "program": "our DFT code", "known_error": "In our tests on over 100 crystals, our DFT code's and VASP's mean charges of an element differed by 0.01 e in the median, and by about 0.3 e at most, in perchlorates, where our DFT code's match a calculation with all the electrons."}, "notes": ["A Bader charge is not an oxidation state: in a salt it's usually smaller, and in an alloy it also counts how the atoms share the space.", "Our own script averages the atoms' charges, and gives any maximum of the density on a bond between two like atoms of a non-metal or metalloid to those atoms.", "Electrons between the atoms, as in an electride, count as an atom's unless the density has a maximum there."], "values": {"mean_charges_e": {"La": 1.42, "Mg": 1.44, "Pd": -1.76, "Cu": -1.1}, "mean_basin_volumes_Å3": {"La": 24.0, "Mg": 7.6, "Pd": 30.2, "Cu": 24.3}}, "structure": {"cell": {"a": 4.551, "c": 14.389}, "sites": [["La", "3a", 0, 0, 0], ["Mg", "3a", 0, 0, 0.4978], ["Pd", "3a", 0, 0, 0.7933], ["Cu", "3a", 0, 0, 0.2054]], "relaxed_in": "r²SCAN", "starting_structure": "a calculated one from the Alexandria database"}, "ground_state": {"method": "r²SCAN", "program": "our DFT code", "energy_above_hull_meV_per_atom": 51, "magnetic_order": "none"}, "run_times": {"this_property": ["Our DFT code, r²SCAN single point with Bader charges (4 atoms, 2,700 k-points): 32 s on 4 vCPUs (AMD EPYC)."]}}